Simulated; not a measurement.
{"property": "core-level binding energies and their shifts (XPS)", "surface": "dried amorphous SiO₂, with strained, exposed Si and 1.4 free OH per nm²", "species": "HfF4 (hafnium tetrafluoride), after a reaction on the surface. It is split into F2Hf (bonded to the surface's O) and 2 × F (bonded to the surface's Si). Within the adsorbate 2 Hf–F bonds opened. Within the slab 2 Si–O bonds opened.", "structure_from": "r²SCAN+rVV10 in our DFT code relaxed it, after a search with a learned potential. That search was for the whole adsorbate and met this product on the way, so other products may lie lower, and the barrier to it wasn't calculated.", "series": ["Core levels of the products of the adsorption of compounds of Hf on dried amorphous SiO₂, with strained, exposed Si and 1.4 free OH per nm², changing the ligands", "Core levels of the products of the adsorption of the compounds MF4 on dried amorphous SiO₂, with strained, exposed Si and 1.4 free OH per nm², changing the central atom M", "Core levels of the products of the adsorption of HfF4 on amorphous SiO₂, changing how the surface is ended"], "slab": "The slab was cut from a glass that the learned potential PET-MAD-S 1.6 quenched from the melt, and that r²SCAN+rVV10 relaxed to zero stress. Its lower part is held, and the cut bonds there are capped with H or OH. That potential chose which silanols to condense, and annealed the top, and r²SCAN+rVV10 then chose among several forms. Here its cell has 58 O, 29 Si, 8 H, Hf and 4 F in all, on 1.45 nm², which makes 0.69 of the added species per nm². This is one patch of 1.5 nm² of one glass, whose sites differ from each other and from other patches'. It has strained small rings, and hollows about 5 Å deep. Its two silanols are a vicinal pair, with no hydrogen bond. One top Si is strongly flattened, and may be unusually reactive. The clean face is metastable, as a rearranged form of a slab of 95 atoms lies about 2.4 eV lower in r²SCAN+rVV10.", "definition": "A binding energy is the energy that takes one electron out of that atom's core shell, with the other electrons relaxed and the nuclei held, as in the main line of an X-ray photoelectron spectrum (XPS). It counts from the clean face's vacuum level, with the substrate's own lines held where they are on the clean face, as spectra are aligned in practice. A measured spectrum counts from the sample's Fermi level, and so lies several eV lower, so it's the distances between the lines here, the substrate's included, that compare with one. A shift is this line less the other, so that a positive one is a higher binding energy. Its initial-state part is the change in the depth of the shell's Kohn–Sham level without a hole, and its final-state part is the rest, which is negative where the hole is better screened. Satellites, multiplets and vibrations are left out.", "method": "Plane-wave PAW DFT in VASP 6.6.1, in r²SCAN, HSE06 and PBEsol, all on that one structure, with a cutoff of 450 eV, real-space projectors, Gaussian smearing of 0.05 eV, the Γ point, and the Coulomb kernel cut off across the vacuum. The PAW files are O, Si_GW, H, Hf_sv_GW and F. Each energy is the difference of two self-consistent total energies, with and without the hole (ΔSCF). The hole is spherical and has no spin, and the rest of the core is frozen. The runs have no spin. The electron leaves the slab. Our own classical correction turns the thin slab, with a hole in every cell, into a thick solid with one hole. It treats the hole as a charge in a layered dielectric (after Komsa and Pasquarello, Phys. Rev. Lett. 110, 095505, 2013), whose permittivity is the slab's own answer to a field in r²SCAN. With a hole the bands' fillings are held, with few or no empty bands, so VASP's warnings of too few bands and of their order are expected. The energy is minimised until a step gains under 3 meV, or for at most 16 steps (twice, if those still gain over 30), in PBEsol from the ground state's orbitals, and then in each other functional from the last one's. That aims at the state which grows out of the ground state, though where the hole pulls an empty level down, electrons can drift into it. Charges are Bader's, from critic2, and count the hole's own. They're only a rough guide to a shift, since a hole makes its atom's basin swell, and the border between two atoms of one element moves easily. So a species' gain of Bader electrons overstates what the hole draws from the slab, most of all where its atom is bonded to the surface. A bond here is a distance within about 0.4 Å of the sum of two covalent radii.", "scale": "The calculation gives only differences, so each functional is made to match one measured line of each element, which no shift depends on: Hf 4f7/2 at 14.2 eV from the Fermi level in hafnium (as given by the X-Ray Data Booklet), with HSE06 made to match r²SCAN on HfCl4 gas instead; F 1s at 694.31 eV in HF gas (as given by Beach, 1985); Si 2p3/2 at 107.1 eV in SiH4 gas (our estimate from the 107.3 eV that Ozaki et al., 2016 give for Si 2p, which we take for the doublet's centre); O 1s at 539.9 eV in H2O gas (as given by Ozaki et al., 2016). ", "known_errors": "Our lab check was on OH, water and small molecules on oxides, half of them on TiO₂. r²SCAN missed 14 measured shifts between two lines of one element in one sample by 0.30 eV on average, or 11% of their mean size (HSE06 by 0.31 eV and PBEsol by 0.29 eV), and by 1.1 at most, and had the right sign in 14 of the 14 of 0.2 eV or more. It missed 4 distances between lines of unlike elements by 0.34 eV on average, or 0.16% (HSE06 by 0.26 eV and PBEsol by 0.53 eV), and by 0.5 at most. That met our own marks. It had no case like this one, with such a species on this sort of substrate, so these values' errors may be larger. A transition metal's own line in a compound is less sure: r²SCAN missed 6 measured shifts of Ti, Cr, Fe and Co between gases by 0.45 eV on average, or 18% (HSE06 by 0.30 eV). The scale of Hf is set in a metallic crystal, and carries over to other materials less well. On such scales r²SCAN's binding energies of gases were off from measurements by -0.1 to +0.1 eV for Sn, -1.2 to -0.3 eV for Ti, -1.1 to -0.3 eV for Cr, +0.3 to +0.4 eV for Fe and +0.2 to +0.9 eV for Co (at most 0.3%), and no other element was tested. A distance between such a line and another element's has that error too, and shifts between like compounds should be surer. On the molecules by which we chose the PAW files, r²SCAN's shifts differed on average from those of all-electron PySCF, whose whole core relaxes, by 0.04 eV for Hf (2%; 3 molecules; 0.25 eV in the final-state part alone), 0.03 eV for F (3%; 8 molecules; 0.01 eV in the final-state part alone), 0.18 eV for Si (7%; 6 molecules; 0.11 eV in the final-state part alone) and 0.03 eV for O (2%; 8 molecules; 0.05 eV in the final-state part alone). In tests on a few insulators and semiconductors, a line moved by 0.03 eV on average and 0.16 at most with the holes twice as far apart, at the same coverage (21 holes, in PBEsol); by 0.03 eV on average and 0.10 at most with a thicker slab (9 holes, in PBEsol); by 0.01 eV on average and 0.08 at most with a finer k-mesh (15 holes, in PBEsol); by 0.03 eV on average and 0.13 at most with a cutoff of 600 eV and exact projectors (9 holes, in r²SCAN). Between our thin slabs of one compound, the distance of the substrate's own lines from each other varies by up to about 0.4 eV (0.7 in SrTiO₃). No shift of a surface species from a free molecule was checked against measurements, and such a one also has the error of the face's vacuum level. The lines are for this coverage, and include the field of the species in the other cells. In three PBEsol tests outside metals, a quarter of the coverage moved a line by 0.14 to 0.37 eV, or 14 to 27% of the species' change to the vacuum level. A line also depends on its structure: bonds 0.02 Å shorter moved one molecule's Hf 4f by 0.22 eV.", "substrate": {"about": "Its own lines are of a hole on one atom near the clean slab's middle, which is only 5 Å under its outermost atoms, moved by their initial-state shifts to the mean of that element's atoms there.", "binding_energy_eV": {"Si 2p3/2": {"r²SCAN": 108.81, "HSE06": 108.85, "PBEsol": 108.57}, "O 1s": {"r²SCAN": 538.17, "HSE06": 538.16, "PBEsol": 538.18}}, "standard_deviation_of_those_atoms'_levels_in_r²SCAN_eV": {"Si": 0.18, "O": 0.16}, "electronic_permittivity_in_the_slab's_middle_in_r²SCAN": 2.3, "change_of_the_vacuum_level_from_the_clean_face's_in_r²SCAN_eV": 0.28}, "lines": [{"line": "Hf 4f7/2", "atom": "Hf1", "which_is": "Hf in F2Hf, bonded to 2 F, and to 3 O of the surface", "atoms_like_it_with_itself": 1, "bond_lengths_ang": {"F": [1.9, 1.91], "surface O": [1.94, 1.96, 2.44]}, "height_over_the_clean_face's_outermost_heavy_atom_ang": 0.0, "binding_energy_eV": {"r²SCAN": 23.15, "HSE06": 23.18, "PBEsol": 22.77}, "shifts": [{"from": "free HfF4's Hf bonded to 4 F", "eV": {"r²SCAN": -2.06, "HSE06": -2.09, "PBEsol": -2.09}, "initial-state_part_in_r²SCAN_eV": -0.68, "final-state_part_in_r²SCAN_eV": -1.38}], "in_r²SCAN": {"bader_charge_without_and_with_the_hole_e": [2.68, 2.9], "species'_gain_of_bader_electrons_with_the_hole": 0.49, "correction_for_the_hole's_images_already_included_eV": 2.29}}, {"line": "F 1s", "atom": "F2", "which_is": "F, bonded to Si of the surface", "atoms_like_it_with_itself": 2, "bond_lengths_ang": {"surface Si": [1.57]}, "height_over_the_clean_face's_outermost_heavy_atom_ang": -0.4, "binding_energy_eV": {"r²SCAN": 692.37, "HSE06": 692.33, "PBEsol": 692.33}, "shifts": [{"from": "free HfF4's F bonded to Hf", "eV": {"r²SCAN": -0.22, "HSE06": -0.26, "PBEsol": -0.29}, "initial-state_part_in_r²SCAN_eV": -0.12, "final-state_part_in_r²SCAN_eV": -0.1}], "in_r²SCAN": {"bader_charge_without_and_with_the_hole_e": [-0.83, 0.01], "species'_gain_of_bader_electrons_with_the_hole": 0.11, "correction_for_the_hole's_images_already_included_eV": 2.25}}, {"line": "F 1s", "atom": "F3", "which_is": "F in F2Hf, bonded to Hf", "atoms_like_it_with_itself": 2, "bond_lengths_ang": {"Hf": [1.9]}, "height_over_the_clean_face's_outermost_heavy_atom_ang": 1.8, "binding_energy_eV": {"r²SCAN": 690.92, "HSE06": 690.9, "PBEsol": 690.92}, "shifts": [{"from": "free HfF4's F bonded to Hf", "eV": {"r²SCAN": -1.68, "HSE06": -1.7, "PBEsol": -1.7}, "initial-state_part_in_r²SCAN_eV": -0.78, "final-state_part_in_r²SCAN_eV": -0.9}], "in_r²SCAN": {"bader_charge_without_and_with_the_hole_e": [-0.69, 0.06], "species'_gain_of_bader_electrons_with_the_hole": 0.24, "range_of_the_like_atoms'_initial-state_shifts_from_this_one_eV": [0.0, 0.17], "correction_for_the_hole's_images_already_included_eV": 2.46}}, {"line": "Si 2p3/2", "atom": "Si4", "which_is": "surface Si bonded to 3 O, and to F of the species", "atoms_like_it_with_itself": 1, "bond_lengths_ang": {"O": [1.6, 1.62, 1.63], "species F": [1.57]}, "height_over_the_clean_face's_outermost_heavy_atom_ang": -1.2, "binding_energy_eV": {"r²SCAN": 108.72, "HSE06": 108.78, "PBEsol": 108.49}, "shifts": [{"from": "the substrate's own line", "eV": {"r²SCAN": -0.09, "HSE06": -0.07, "PBEsol": -0.08}, "initial-state_part_in_r²SCAN_eV": -0.38, "final-state_part_in_r²SCAN_eV": 0.29}], "in_r²SCAN": {"bader_charge_without_and_with_the_hole_e": [3.24, 3.52], "correction_for_the_hole's_images_already_included_eV": 2.19}}, {"line": "Si 2p3/2", "atom": "Si5", "which_is": "surface Si bonded to 3 O, and to F of the species", "atoms_like_it_with_itself": 1, "bond_lengths_ang": {"O": [1.62, 1.63, 1.65], "species F": [1.58]}, "height_over_the_clean_face's_outermost_heavy_atom_ang": -1.5, "binding_energy_eV": {"r²SCAN": 109.45, "HSE06": 109.52, "PBEsol": 109.17}, "shifts": [{"from": "the substrate's own line", "eV": {"r²SCAN": 0.64, "HSE06": 0.67, "PBEsol": 0.6}, "initial-state_part_in_r²SCAN_eV": 0.39, "final-state_part_in_r²SCAN_eV": 0.25}], "in_r²SCAN": {"bader_charge_without_and_with_the_hole_e": [3.25, 3.51], "correction_for_the_hole's_images_already_included_eV": 2.15}}, {"line": "O 1s", "atom": "O6", "which_is": "surface O bonded to Si, and to Hf of the species", "atoms_like_it_with_itself": 2, "bond_lengths_ang": {"Si": [1.6], "species Hf": [1.94]}, "height_over_the_clean_face's_outermost_heavy_atom_ang": -0.2, "binding_energy_eV": {"r²SCAN": 537.17, "HSE06": 537.18, "PBEsol": 537.23}, "shifts": [{"from": "the substrate's own line", "eV": {"r²SCAN": -0.99, "HSE06": -0.98, "PBEsol": -0.95}, "initial-state_part_in_r²SCAN_eV": -0.69, "final-state_part_in_r²SCAN_eV": -0.3}], "in_r²SCAN": {"bader_charge_without_and_with_the_hole_e": [-1.44, -0.81], "range_of_the_like_atoms'_initial-state_shifts_from_this_one_eV": [0.0, 0.06], "correction_for_the_hole's_images_already_included_eV": 2.27}}, {"line": "O 1s", "atom": "O7", "which_is": "surface O bonded to H and Si, and to Hf of the species", "atoms_like_it_with_itself": 1, "bond_lengths_ang": {"H": [0.96], "Si": [1.66], "species Hf": [2.44]}, "height_over_the_clean_face's_outermost_heavy_atom_ang": 0.2, "binding_energy_eV": {"r²SCAN": 539.73, "HSE06": 539.72, "PBEsol": 539.65}, "shifts": [{"from": "the substrate's own line", "eV": {"r²SCAN": 1.56, "HSE06": 1.56, "PBEsol": 1.48}, "initial-state_part_in_r²SCAN_eV": 1.0, "final-state_part_in_r²SCAN_eV": 0.56}], "in_r²SCAN": {"bader_charge_without_and_with_the_hole_e": [-1.45, -0.86], "correction_for_the_hole's_images_already_included_eV": 2.32}}], "agreement_of_the_functionals": {"shifts_whose_sign_they_agree_on": 6, "shifts_whose_sign_they_disagree_on": 0, "other_shifts_within_0.1_eV_of_zero_in_one_or_more": 1, "their_mean_span": "0.05 eV, or 5% of the shifts' mean size"}, "clean_face's_top_atoms'_binding_energies_in_r²SCAN_eV": ["O bonded to H and Si, 0.3 Å deep: 538.64", "Si bonded to 4 O, 1.1 Å deep: 109.34", "O bonded to 2 Si, 1.6 Å deep: 537.91"], "structure": {"about": "In Å, with z along the outward normal. The atoms with lines are numbered, and the rest of the species and the slab's nearest atoms follow.", "cell_ang": [[12.048, 0.0, 0.0], [-0.184, 12.041, 0.0], [0.0, 0.0, 22.0]], "atoms": ["Hf1 0.00 0.00 0.00", "F2 -3.93 -0.31 -0.42", "F3 0.63 -0.39 1.75", "Si4 -2.89 -1.20 -1.19", "Si5 0.09 -3.94 -1.55", "O6 -1.08 1.59 -0.23", "O7 1.67 1.77 0.17", "F 1.18 -0.31 -1.47", "F 0.51 -3.52 -0.08", "H 2.40 1.64 0.79", "Si -1.14 2.87 -1.18", "O -1.47 -1.23 -0.43", "O 0.47 -2.66 -2.47", "O -3.51 -2.69 -1.29", "O -2.76 -0.59 -2.69", "O 1.10 -5.14 -1.98", "O -1.50 -4.37 -1.39", "Si 1.80 2.99 -0.95", "O 0.33 3.58 -1.13", "O -1.41 2.36 -2.72", "O -2.24 3.95 -0.70", "O 2.89 4.08 -0.41", "O 2.30 2.38 -2.38", "O 2.19 -0.99 -3.93", "Si 0.76 -1.75 -3.79", "O -0.90 -5.21 -3.92", "Si -2.02 -1.20 -3.99", "Si -3.12 -4.20 -1.66", "O -0.47 -0.68 -4.03", "Si 2.26 -5.45 -3.09", "O -1.85 -2.78 -3.84", "H -2.88 4.23 -1.36", "Si -2.18 -4.28 -4.25"]}, "run_times": ["the ground state of a slab in VASP, in PBEsol and then r²SCAN and then HSE06, with its answer to a field (100 atoms): 1,259 s on 16 vCPUs (AMD EPYC).", "a core hole of a slab in VASP, in PBEsol and then r²SCAN and then HSE06, 7 runs (100 atoms): 612 to 805 s each on 16 vCPUs (AMD EPYC)."]}